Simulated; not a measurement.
{"material": "amorphous In₅₈Sn₂₇Ga₁₅ oxide", "family": "amorphous oxide semiconductors", "design": {"base": "In", "second": "Sn", "second_percent": 27, "third": "Ga", "third_percent": 15, "fourth": null, "fourth_percent": 0}, "nominal_atomic_percent": {"Ga": 5.69, "In": 22.01, "O": 62.05, "Sn": 10.25}, "method": "One cell of this glass, which learned potentials quenched from the melt and DFT then relaxed. One cell's values scatter about the glass's. Springs kept the hot anions from pairing. So fast a quench leaves more disorder than a real glass has, and the composition may really crystallise or unmix. VASP then calculated the cells in r²SCAN+rVV10 at one k-point, without spin. A cell counts as relaxed if no force is over 0.15 eV/Å. A learned potential proposes how the ions follow a strain or a field, and directions in which it slides are pinned. That can leave one cell's modulus a fifth too high. The moduli are Voigt's averages, an upper bound. Neighbours are counted within 1.32 times the cation's usual distance to its three nearest anions, and their means are over the cations. The mean bond length averages each kind of bond's median. The formation energy is from the elements' crystals and molecules, whose runs had their own cutoff and k-meshes, with no correction. The electrons' responses are plain r²SCAN's. ε∞ is from our DFT code, by perturbation theory on a 3×3×3 mesh, with the cells as VASP had relaxed them. The ions' part of κ is VASP's, with Born charges from a finite field at one k-point. The spectrum is VASP's, of independent electrons on a 3×3×3 mesh, with the empty bands raised by HSE06's shift. Tauc's line is fitted where α is 30,000 to 200,000 per cm, and no gap is given where it ends well below the cells' lowest transitions. The index is at 633 nm, from our DFT code's ε∞, with that spectrum's dispersion.", "check_against_measurements": {"summary": "Against measurements on dense films and bulk glasses of oxides and oxynitrides, this method's mean error, and its root-mean-square error in a change, were: density 1% low and 5% (45 cases); Young's modulus 18% low and 21% (29 cases); index 1% high and 3% (34 cases); dielectric constant κ 3% low and 37% (76 cases); Tauc gap 13% low and 23% (31 cases, and 1 with no value). Over amorphous materials of all sorts, they were 1% high and 2% for 50 bond lengths, and 1% high and 13% for 53 coordination numbers. No formation energy or thermal conductivity was compared. Those cases had ε∞ from VASP's finite field at one k-point, so the index and κ with our DFT code's ε∞ haven't been compared with measurements.", "properties": {"density": {"bar": "met", "least_change_taken_as_resolved": "12%"}, "Young's modulus": {"bar": "missed, with an error in a change of 21% (23% among films), against a bar of 11% and 64% for predicting no change", "least_change_taken_as_resolved": "26%"}, "refractive index": {"bar": "missed, with an error in a change of 4.1% among films, against a bar of 3.5% and 19% for predicting no change", "least_change_taken_as_resolved": "7%"}, "dielectric constant κ": {"bar": "missed, with an error in a change of 37% (45% among films), against a bar of 15% and 90% for predicting no change", "least_change_taken_as_resolved": "57%"}, "mean bond length": {"bar": "missed, with an error in a change of 2.7% among films, against a bar of 2% and 22% for predicting no change", "least_change_taken_as_resolved": "4%"}, "mean coordination number": {"bar": "missed, with an error in a change of 13% (15% among films), against a bar of 10% and 69% for predicting no change", "least_change_taken_as_resolved": "17%"}}}, "atoms_in_the_cell": {"Ga": 6, "In": 22, "O": 62, "Sn": 10}, "density_g_per_cm3": 6.658, "youngs_modulus_gpa": 102.487, "mean_coordination": 5.579, "mean_bond_length_angstrom": 2.086, "formation_energy_ev_per_atom": -1.808, "static_dielectric_constant": 17.946, "refractive_index": 2.176, "bulk_modulus_gpa": 99.0, "shear_modulus_gpa": 38.602, "electronic_dielectric_constant": 4.413, "hse06_gap_between_levels_at_gamma_ev": 1.995, "failures": [], "structure_from_the_learned_potential": {"cubic_cell_side_angstrom": 10.868, "positions_angstrom": {"Ga": [[5.585, 6.416, 2.796], [7.812, 10.456, 1.011], [6.993, 1.39, 9.564], [4.673, 6.635, 10.247], [0.722, 4.113, 7.382], [8.485, 10.849, 4.033]], "In": [[0.932, 0.277, 3.255], [7.88, 7.421, 0.518], [2.752, 1.311, 5.904], [6.294, 5.137, 7.05], [2.636, 6.402, 2.016], [2.878, 8.838, 4.26], [10.248, 5.33, 2.103], [2.648, 9.193, 9.835], [3.603, 3.979, 8.913], [7.679, 4.005, 3.871], [3.455, 4.52, 4.536], [0.988, 6.518, 9.919], [8.427, 7.369, 4.51], [10.695, 8.539, 2.06], [0.309, 3.515, 4.385], [10.707, 9.727, 6.21], [1.116, 1.598, 9.075], [1.871, 2.949, 1.387], [4.067, 1.113, 10.66], [9.343, 1.765, 7.199], [9.154, 4.125, 9.884], [6.059, 9.336, 8.856]], "O": [[3.69, 1.95, 1.793], [9.453, 0.431, 5.575], [5.036, 3.418, 7.556], [10.363, 3.187, 6.196], [5.426, 0.391, 9.292], [10.711, 3.854, 0.679], [4.361, 2.56, 4.758], [4.646, 0.486, 6.384], [9.452, 3.206, 3.174], [9.809, 6.157, 9.886], [4.502, 8.432, 5.489], [7.77, 5.053, 8.597], [0.408, 1.397, 1.516], [10.167, 5.496, 4.232], [2.929, 7.118, 10.762], [3.49, 10.096, 0.643], [4.596, 10.357, 3.593], [2.144, 6.864, 4.027], [7.813, 10.54, 9.97], [9.791, 8.537, 7.655], [8.361, 0.849, 2.25], [1.684, 4.673, 5.674], [7.0, 5.975, 3.815], [4.371, 7.798, 2.581], [7.076, 3.602, 5.748], [10.552, 3.086, 8.693], [5.918, 0.393, 1.386], [1.864, 5.11, 8.629], [2.096, 2.582, 7.423], [8.151, 4.208, 0.993], [7.706, 6.662, 6.405], [10.565, 5.802, 7.149], [8.666, 2.065, 10.371], [2.576, 0.257, 9.2], [10.368, 8.044, 4.991], [5.51, 8.252, 10.617], [5.83, 2.61, 10.405], [1.708, 9.332, 2.594], [7.035, 8.931, 1.737], [1.666, 1.953, 4.175], [10.047, 10.067, 3.348], [4.026, 8.656, 8.356], [0.649, 8.613, 9.805], [6.873, 9.601, 7.035], [9.082, 7.097, 2.254], [4.245, 5.153, 2.718], [6.23, 3.149, 2.605], [6.272, 6.127, 1.05], [1.611, 4.435, 2.786], [9.45, 9.369, 0.57], [1.7, 10.362, 5.366], [7.384, 1.762, 7.763], [7.483, 9.272, 4.352], [10.441, 0.213, 8.291], [4.557, 5.72, 5.845], [2.545, 2.699, 10.292], [1.913, 7.639, 6.615], [7.985, 7.995, 9.383], [0.719, 6.728, 1.253], [4.425, 4.827, 10.735], [4.794, 6.095, 8.433], [6.68, 0.956, 4.606]], "Sn": [[8.918, 6.686, 8.01], [5.067, 9.387, 1.56], [9.436, 2.31, 1.351], [5.845, 9.916, 5.405], [6.097, 4.08, 0.797], [5.169, 1.456, 3.068], [0.689, 6.494, 5.468], [3.806, 7.227, 6.99], [9.638, 9.505, 9.413], [5.903, 2.073, 6.353]]}}, "structure_relaxed_by_dft": {"cubic_cell_side_angstrom": 10.852, "positions_angstrom": {"Ga": [[5.574, 6.422, 2.772], [7.802, 10.402, 1.012], [6.983, 1.383, 9.558], [4.68, 6.617, 10.264], [0.72, 4.114, 7.381], [8.478, 10.844, 4.031]], "In": [[0.98, 0.283, 3.24], [7.942, 7.355, 0.506], [2.758, 1.296, 5.938], [6.28, 5.129, 7.03], [2.629, 6.396, 1.998], [2.88, 8.809, 4.265], [10.237, 5.312, 2.108], [2.672, 9.187, 9.818], [3.592, 3.984, 8.895], [7.698, 4.003, 3.867], [3.452, 4.489, 4.525], [0.967, 6.527, 9.904], [8.395, 7.361, 4.491], [10.682, 8.516, 2.103], [0.321, 3.495, 4.385], [10.695, 9.707, 6.19], [1.108, 1.599, 9.083], [1.889, 2.958, 1.378], [4.062, 1.126, 10.636], [9.328, 1.771, 7.208], [9.125, 4.131, 9.882], [6.048, 9.311, 8.818]], "O": [[3.706, 1.977, 1.794], [9.423, 0.425, 5.596], [5.031, 3.409, 7.549], [10.351, 3.174, 6.188], [5.422, 0.375, 9.285], [10.691, 3.843, 0.672], [4.372, 2.55, 4.759], [4.655, 0.473, 6.38], [9.454, 3.153, 3.176], [9.753, 6.184, 9.915], [4.516, 8.392, 5.471], [7.756, 5.036, 8.574], [0.437, 1.384, 1.489], [10.122, 5.458, 4.238], [2.912, 7.107, 10.745], [3.45, 10.124, 0.664], [4.582, 10.346, 3.592], [2.114, 6.85, 4.001], [7.834, 10.524, 9.951], [9.766, 8.528, 7.643], [8.354, 0.83, 2.24], [1.682, 4.671, 5.671], [6.981, 5.958, 3.791], [4.345, 7.793, 2.569], [7.079, 3.599, 5.741], [10.532, 3.095, 8.698], [5.923, 0.387, 1.384], [1.863, 5.135, 8.618], [2.099, 2.596, 7.434], [8.126, 4.241, 1.013], [7.683, 6.65, 6.38], [10.539, 5.806, 7.154], [8.647, 2.073, 10.369], [2.58, 0.263, 9.159], [10.343, 8.028, 4.964], [5.399, 8.305, 10.578], [5.819, 2.618, 10.39], [1.718, 9.304, 2.595], [7.009, 8.86, 1.697], [1.701, 1.955, 4.182], [10.064, 10.08, 3.358], [4.007, 8.668, 8.291], [0.66, 8.617, 9.762], [6.883, 9.574, 7.004], [9.074, 7.082, 2.287], [4.242, 5.135, 2.703], [6.239, 3.136, 2.613], [6.231, 6.147, 0.985], [1.594, 4.433, 2.778], [9.447, 9.309, 0.576], [1.708, 10.345, 5.363], [7.367, 1.752, 7.754], [7.462, 9.258, 4.308], [10.43, 0.224, 8.299], [4.538, 5.696, 5.837], [2.538, 2.706, 10.276], [1.906, 7.638, 6.575], [7.92, 7.978, 9.355], [0.704, 6.717, 1.251], [4.368, 4.802, 10.747], [4.801, 6.092, 8.437], [6.689, 0.961, 4.597]], "Sn": [[8.881, 6.687, 7.992], [5.045, 9.378, 1.536], [9.442, 2.282, 1.35], [5.841, 9.896, 5.385], [6.061, 4.074, 0.82], [5.172, 1.448, 3.068], [0.674, 6.479, 5.452], [3.796, 7.206, 6.976], [9.637, 9.496, 9.4], [5.901, 2.072, 6.343]]}}, "run_times": ["r²SCAN response to a field in our DFT code, 4 runs (100 to 103 atoms): 29 to 32 s each on one H100."]}